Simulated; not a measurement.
{"material": "A free film of α (corundum, R-3c) Al2O3 with (0001) faces, 4 layers of cations thick, at its crystal's own lattice, bare", "series": ["A free film of α (corundum, R-3c) Al2O3 with (0001) faces, at its crystal's own lattice, bare. What changes is the thickness.", "A free film of a compound in the phase α (corundum, R-3c) with (0001) faces, 4 layers of cations thick, at its crystal's own lattice, bare. What changes is the compound."], "method": "Plane-wave PAW DFT in VASP 6.6.1, with static nuclei and a 600 eV cutoff, on a neutral periodic film of Al8O12 with 14 Å of vacuum and a dipole correction. It was cut from the crystal's r²SCAN+rVV10 structure (indexed on a cell of 4.750, 4.750 and 12.963 Å at 90.0°, 90.0° and 120.0°), with a face of 4.750 × 4.750 Å at 60.0°. Energies are on a 3×3 k-mesh. Levels are on a 4×4 one with Γ, which can miss a band's edge, and so are HSE06's energies, as differences from r²SCAN+rVV10's. One-shot HSE06 is HSE06's energy and levels on r²SCAN+rVV10's orbitals, without self-consistency. There is no vibrational energy, substrate or electrode. The learned potential PET-MAD, with an electrostatic term of ours, relaxed 567 arrangements of a face on 3 cuts of the crystal, with the inside held, and then 20 whole films. With its steps, r²SCAN+rVV10 relaxed 1 structure. No larger cell was searched, and no other phase unless the film fell into it. Every atom was free, with no symmetry. The other functionals' values are single points on that structure and on its crystal's. By our own marks, a film keeps its phase if at most a twentieth of its middle layers' bonds break, as few are new, and as vectors they lie within 0.35 Å of the crystal's on average. A bond that moves by over 1.2 Å counts as broken.", "known_errors": ["r²SCAN+rVV10's bare surface energies, as means over Wulff shapes, against 17 measured on oxides, nearly all by calorimetry on powders: 28% off on average (our mark is 25%), and 7 are too large in size; the changes between them are 79% off (mark 50%), and 37 of 49 go the right way. This missed our marks. The measurements disagree too: monoclinic ZrO2 has 3.45 J/m² by its heat of solution (Radha et al., 2009), and 1.93 by that of adsorbing water (Drazin and Castro, 2015).", "r²SCAN+rVV10's shifts of the outer atoms, against 18 from diffraction on TiO2, Al2O3, MgO and ZnO: 64% off on average (our mark is 40%), and 12 are too large in size; 16 of 18 have the right sign. This missed our marks.", "The crystals' ionisation energies in HSE06, one-shot or self-consistent, against 9 from photoemission on oxides and GaN: 7% off on average (our mark is 10%), and 3 are too large in size; the changes between them are 71% off (mark 50%), and 24 of 27 go the right way. This missed our marks.", "A search with twice the effort, from another seed, found a lower form, by over 0.02 J/m², in 0 of 40 bare films that keep their phase. The largest gain was 0.00 J/m², or 0% of their mean surface energy.", "The records give the forms so found, but a film with no such start may have missed as much.", "In PBEsol, Quantum ESPRESSO's energies for each area differ from VASP's by 1.1% on average, in 82 of our bare films.", "On average over the 27 of our bare Al2O3 films that had both, one-shot HSE06 differs from self-consistent HSE06 by 0.2% in the energy for each area, +0.06 eV (+0.8%) in the ionisation energy and -0.01 eV (-0.2%) in the gap."], "thickness_at_the_crystal's_density_nm": 0.86, "r²SCAN+rVV10_phase": "Of the 24 bonds that its middle has as cut, it has broken 0, and it has made 0 new. As vectors they lie 0.08 Å from the crystal's. The coordination there is 5.9. So it keeps its phase.", "energies": {"about": "The film's energy over that of its crystal, for the area of its two faces, so it's their mean.", "surface_energy_J_per_m2": {"r²SCAN+rVV10": 2.149, "r²SCAN": 1.922, "PBEsol": 1.857, "LDA": 2.03, "one-shot HSE06": 1.749, "HSE06": 1.745, "spread_as_percent_of_the_main_value": 19}, "the_compound's_usual_phase": "α (corundum, R-3c)", "the_film's_energy_over_that_phase's_crystal_meV_per_cation": {"r²SCAN+rVV10": 655.2, "r²SCAN": 586.0, "PBEsol": 566.1, "LDA": 618.8, "one-shot HSE06": 533.2, "HSE06": 532.0}}, "r²SCAN+rVV10_stress": {"about": "The film's stress beyond its crystal's, as the mean of its two faces. It's positive where a face would shrink, and x is along the cell's first axis.", "surface_stress_N_per_m": {"xx": -4.47, "yy": -4.47, "xy": 0.0}}, "levels_eV": {"the_top's_vacuum_over_the_bottom's": {"r²SCAN+rVV10": 0.0, "r²SCAN": 0.0, "PBEsol": 0.0, "LDA": 0.0, "HSE06": 0.0}, "about_the_edges": "Against the vacuum beside each face. The film's own edges are its last filled and first empty levels, wherever in the film they lie. The crystal's edges are those of the bulk, placed by the mean potential at the middle layers' cations, so they leave out surface states and confinement.", "the_film's_own_edges": {"r²SCAN+rVV10": {"top": {"ionisation_energy": 6.68, "electron_affinity": 1.32}, "bottom": {"ionisation_energy": 6.69, "electron_affinity": 1.32}, "gap": 5.36}, "one-shot HSE06": {"top": {"ionisation_energy": 7.5, "electron_affinity": 1.27}, "bottom": {"ionisation_energy": 7.5, "electron_affinity": 1.27}, "gap": 6.23}, "HSE06": {"top": {"ionisation_energy": 7.39, "electron_affinity": 1.21}, "bottom": {"ionisation_energy": 7.39, "electron_affinity": 1.22}, "gap": 6.18}}, "the_crystal's_edges": {"r²SCAN+rVV10": {"top": {"ionisation_energy": 6.65, "electron_affinity": -0.54}, "bottom": {"ionisation_energy": 6.65, "electron_affinity": -0.54}, "gap": 7.19}, "one-shot HSE06": {"top": {"ionisation_energy": 7.46, "electron_affinity": -0.68}, "bottom": {"ionisation_energy": 7.46, "electron_affinity": -0.68}, "gap": 8.14}, "HSE06": {"top": {"ionisation_energy": 7.34, "electron_affinity": -0.83}, "bottom": {"ionisation_energy": 7.34, "electron_affinity": -0.83}, "gap": 8.17}}}, "r²SCAN+rVV10_structure": {"about": "Coordinations are Hoppe's effective ones, with their weighted bond lengths. An anion's charge is Bader's, with its hydrogens'. A face's anions are those down to 1.2 Å under its outer layer of cations. As cut, each layer has cations at more than one height, and the spacings are between the layers' mean heights, not between single planes.", "space_group_within_0.05_A": "P-3", "its_cut_leaves_two_like_faces": true, "the_crystal": {"coordination": 5.8, "bond_A": 1.899, "bader_charge_e": 2.52, "anions": ["6 O on 4 cations at 1.91 Å, -1.68 e"]}, "layers_of_cations_from_the_top": {"coordination": [4.3, 5.9, 5.9, 4.3], "bond_A": [1.797, 1.905, 1.905, 1.797], "bader_charge_e": [2.48, 2.52, 2.52, 2.48]}, "spacings_between_them_A": [2.298], "their_changes_from_the_crystal's_percent": [-20.0, 6.4, -20.0], "each_face's_anions_and_any_foreign_ones_inside": {"top": ["3 O on 3 cations at 1.79 Å, -1.65 e"], "bottom": ["3 O on 3 cations at 1.79 Å, -1.65 e"]}, "cell_A": [[4.75, 0.0, 0.0], [2.375, 4.113, 0.0], [0.0, 0.0, 20.8]], "fractional_positions": {"Al": "0.6750 0.6639 0.6624; 0.0083 0.9972 0.6142; 0.3416 0.3305 0.6008; 0.6750 0.6639 0.5097; 0.0083 0.9972 0.4903; 0.3417 0.3305 0.3992; 0.6750 0.6638 0.3858; 0.0084 0.9972 0.3376", "O": "0.6647 0.0230 0.6559; 0.0341 0.3150 0.6559; 0.3261 0.6537 0.6559; 0.0064 0.6868 0.5528; 0.6980 0.3095 0.5528; 0.3206 0.9953 0.5528; 0.3627 0.6658 0.4472; 0.9854 0.3516 0.4472; 0.6770 0.9742 0.4472; 0.0186 0.6381 0.3441; 0.6492 0.3461 0.3441; 0.3573 0.0074 0.3441"}}, "run_times": ["a crystal's r²SCAN+rVV10 relaxation in VASP, with steps from PET-MAD (10 atoms): 409 s on 8 vCPUs (AMD EPYC).", "a search of the faces with the learned potential PET-MAD, 4 runs (20 atoms): 60 to 144 s each on 16 vCPUs (AMD EPYC, Intel Xeon).", "a film's r²SCAN+rVV10 relaxation in VASP, with steps from PET-MAD (20 atoms): 297 s on 8 vCPUs (AMD EPYC).", "relaxations with the learned potential PET-MAD (20 atoms): 26 s on 8 vCPUs (AMD EPYC).", "a film's single points in VASP, in r²SCAN+rVV10, r²SCAN, PBEsol and the LDA, with Bader's charges by critic2 (20 atoms): 301 s on 8 vCPUs (AMD EPYC).", "a film's one-shot HSE06 single point in VASP, after one in r²SCAN+rVV10 (20 atoms): 193 s on 16 vCPUs (Intel Xeon).", "a film's HSE06 single point in VASP, after one in r²SCAN+rVV10 (20 atoms): 327 s on 32 vCPUs (Intel Xeon).", "a crystal's single points in VASP, in r²SCAN+rVV10, r²SCAN, PBEsol and the LDA, with Bader's charges by critic2, 2 runs (10 atoms): 139 to 185 s each on 8 vCPUs (AMD EPYC).", "a crystal's one-shot HSE06 single point in VASP, after one in r²SCAN+rVV10 (10 atoms): 135 s on 16 vCPUs (AMD EPYC).", "a crystal's HSE06 single point in VASP, after one in r²SCAN+rVV10, 2 runs (10 atoms): 780 to 968 s each on 32 vCPUs (AMD EPYC).", "a crystal's one-shot HSE06 single point in VASP, after one in r²SCAN+rVV10 (10 atoms): 212 s on 8 vCPUs (AMD EPYC)."]}